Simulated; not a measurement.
{"formula": "In2HfF6", "space_group": "C2/m", "property": "band gap under pressure", "method": {"name": "r²SCAN+rVV10, from cells of slightly less and more volume with the shape and atoms relaxed, at 0 K", "program": "dft", "known_error": "In our tests of r²SCAN on nine mostly stiff crystals without moments, the gap's dE/d ln V was on average 1.0 eV from the measured one and its dE/dP 7 meV per GPa, though a soft crystal's error per GPa can be many times that."}, "notes": ["Its molecules, chains or layers are only weakly bound to one another, so the modulus, and any slope per GPa, is rough.", "The slopes leave out spin–orbit coupling, which can change them.", "The remaining notes are on the crystal's structure and ground state.", "The gap of a halide in r²SCAN+rVV10 is typically 25 to 35% too narrow, by our tests."], "caution": "Some of these results are doubtful; see the notes after them.", "values": {"gap_slope_with_pressure_meV_per_GPa": null, "gap_slope_with_log_volume_eV": null, "least_direct_gap_slope_with_log_volume_eV": null, "hydrostatic_bulk_modulus_GPa": 17.0}, "structure": {"cell": {"a": 6.746, "b": 7.522, "c": 6.803, "beta": 109.48}, "sites": [["In", "4i", 0.3589, 0, 0.6681], ["Hf", "2a", 0, 0, 0], ["F", "4i", 0.3079, 0, 0.0276], ["F", "8j", 0.0498, 0.1858, 0.2201]], "relaxed_in": "r²SCAN+rVV10", "starting_structure": "a calculated one from the Alexandria database"}, "ground_state": {"method": "r²SCAN+rVV10", "program": "dft", "energy_above_hull_meV_per_atom": 63, "band_gap_eV": 2.68, "band_gap_with_spin_orbit_eV": 2.66, "magnetic_order": "none"}, "notes_on_the_results": {"notes": ["With 2% less and more volume (steps of 0.02 in ln V), and the shape and atoms relaxed, the pressure changes by +0.37 and −0.31 GPa, which is a bulk modulus of 17.0 GPa. Each 1% of volume changes a by 0.20%, b by 0.18% and c by 0.73%, and the angles too.", "The r²SCAN+rVV10 gap changes by −40 meV when squeezed and by +55 meV when stretched. Those make no single slope. The squeezed side alone gives a dE/d ln V of 2.01 eV and the stretched side 2.76, and neither counts as a result.", "The least direct gap changes by −31 meV when squeezed and by +45 meV when stretched. Those make no single slope. The squeezed side alone gives a dE/d ln V of 1.57 eV and the stretched side 2.23, and neither counts as a result.", "Its elastic constants didn't settle whether the structure is mechanically stable, and these results are for it with its symmetry kept."]}, "run_times": {"this_property": ["r²SCAN+rVV10 relaxation in a fixed cell, 9 runs (9 atoms, 240 k-points): from 8 s (3 steps) to 17 s (5 steps) on 16 vCPUs (AMD EPYC), summing to 1.7 min.", "r²SCAN+rVV10 single point with band energies, 3 runs (9 atoms, 63 k-points, bands at 46 k-points): 9 to 12 s each on 4 vCPUs (AMD EPYC), summing to 32 s.", "Together these used 29 vCPU-minutes."]}}